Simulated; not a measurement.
{"formula": "(NH4)3Ta2(NH)3Cl7", "space_group": "Cmcm", "property": "relaxed structure and formation energy", "method": {"name": "r²SCAN+rVV10", "program": "dft", "known_error": "On molecular and organic crystals with hydrogen in our tests, none with a Hubbard U, it put 14 formation energies 0.1 eV per atom below their measured enthalpies, and made volumes 5% too small, on average. Its competing phases and elements may have used any of our builds. Put on one zero, their energies agreed within 0.13 meV per atom in nine of ten, but about one magnetic run in fifty ended in another state."}, "notes": ["The values with spin–orbit coupling rest on a further run, with no atom moved. All the others leave it out.", "The hull is built from a list of measured and predicted phases of these elements, in the same method. Most of those were relaxed by a learned potential and then loosely by DFT, which in a few left the potential's cell as it was.", "In our tests the cohesive energies of 22 transition metals missed by 0.4 eV per atom on average, and a compound carries its elements' errors in proportion.", "The formation energy leaves out zero-point energy, which matters with so much hydrogen, and in our tests those of compounds rich in N–H bonds lay 0.06 to 0.19 eV per atom below their measured enthalpies.", "A label such as Ta1 counts that element's sites, in the structure's order.", "The formation energy is relative to bcc Ta, N₂ molecules, H₂ molecules and Cl₂ molecules.", "The gap in r²SCAN+rVV10 is typically 20 to 30% too narrow, by our tests."], "caution": "Some of these results are doubtful; see the notes after them.", "structure": {"cell": {"a": 10.813, "b": 19.012, "c": 7.758}, "sites": [["Ta", "4a", 0, 0, 0], ["Ta", "4c", 0, 0.1746, 0.25], ["N", "4c", 0, 0.5989, 0.25], ["N", "4c", 0, 0.9681, 0.25], ["N", "8f", 0, 0.1054, 0.0687], ["N", "8g", 0.2613, 0.8597, 0.25], ["H", "4c", 0, 0.9147, 0.25], ["H", "8f", 0, 0.1373, 0.5374], ["H", "8f", 0, 0.4331, 0.6439], ["H", "8g", 0.0775, 0.6299, 0.25], ["H", "8g", 0.2045, 0.9028, 0.25], ["H", "8g", 0.1473, 0.3805, 0.25], ["H", "16h", 0.2486, 0.1704, 0.6426], ["Cl", "4c", 0, 0.4387, 0.25], ["Cl", "8e", 0.224, 0, 0], ["Cl", "8f", 0, 0.2686, 0.0225], ["Cl", "8g", 0.2243, 0.1871, 0.25]], "relaxed_in": "r²SCAN+rVV10", "before_relaxation": {"source": "a measured one from the Crystallography Open Database", "space_group": "Cmcm", "cell": {"a": 10.16, "b": 19.883, "c": 7.436}, "sites": [["Ta", "4a", 0, 0, 0], ["Ta", "4c", 0, 0.1607, 0.25], ["N", "4c", 0, 0.5677, 0.25], ["N", "4c", 0, 0.9738, 0.25], ["N", "8f", 0, 0.0962, 0.0688], ["N", "8g", 0.2243, 0.8437, 0.25], ["H", "4c", 0, 0.9301, 0.25], ["H", "8f", 0, 0.1185, 0.5318], ["H", "8f", 0, 0.4759, 0.6706], ["H", "8g", 0.0852, 0.5952, 0.25], ["H", "8g", 0.1401, 0.8765, 0.25], ["H", "8g", 0.1709, 0.3643, 0.25], ["H", "16h", 0.2034, 0.1871, 0.634], ["Cl", "4c", 0, 0.413, 0.25], ["Cl", "8e", 0.2346, 0, 0], ["Cl", "8f", 0, 0.2484, 0.0166], ["Cl", "8g", 0.2354, 0.1696, 0.25]]}}, "values": {"formation_energy_eV_per_atom": -0.808, "energy_above_hull_meV_per_atom": 95, "cohesive_energy_eV_per_atom": 3.8, "band_gap_eV": 2.59, "gap_is_direct": false, "least_direct_gap_eV": 2.64, "density_g_per_cm3": 2.95, "volume_Å3_per_atom": 13.29, "magnetic_order": "none", "formation_energy_with_spin_orbit_eV_per_atom": -0.807, "band_gap_with_spin_orbit_eV": 2.5, "least_direct_gap_with_spin_orbit_eV": 2.55, "dimensions_of_bonding": 1, "is_polar": false, "nearest_neighbours_Å": {"N–H": 1.02, "Ta–N": 1.93, "H–Cl": 1.94, "Ta–Cl": 2.42}, "neighbours": {"Ta1": "4 N (2 at 2.03 and 2 at 2.07 Å) and 2 Cl at 2.42 Å [TaN₄Cl₂ octahedron]", "Ta2": "2 N at 1.93 Å (94° apart) and 4 Cl (2 at 2.44 and 2 at 2.51 Å) [TaN₂Cl₄ octahedron, angles 86 to 94°]", "N1 and N4": "4 H at 1.02 to 1.06 Å", "N2 and N3": "1 H at 1.02 Å and 2 Ta at 1.93 to 2.07 Å (Ta–N–Ta 145 to 148°)", "H1": "1 N at 1.02 Å, facing 2 N at 3.01 Å (N–H···N 110°, beyond van der Waals contact)", "H2": "1 N at 1.02 Å, facing 1 Cl at 2.54 Å (N–H···Cl 116°)", "H3 and H7": "1 N at 1.02 Å, facing 1 Cl at 3.06 to 3.07 Å (N–H···Cl 145 to 151°, beyond van der Waals contact)", "H4": "1 N at 1.02 Å, facing 1 Cl at 2.40 Å (N–H···Cl 172°)", "H5": "1 N at 1.02 Å, facing 1 N at 2.54 Å (N–H···N 156°)", "H6": "1 N at 1.06 Å, facing 1 Cl at 1.94 Å (N–H···Cl 167°)", "Cl1": "2 H at 1.94 Å (110° apart)", "Cl2 and Cl3": "1 Ta at 2.42 to 2.51 Å", "Cl4": "1 H at 2.40 Å (bonded to another atom) and 1 Ta at 2.44 Å"}, "shortest_distances_of_other_pairs_Å": {"Ta–Ta": 3.84}, "lowest_mixture_of_other_formulas": [{"formula": "NH4Cl", "space_group": "P-43m", "share_of_atoms": 0.75, "formation_energy_eV_per_atom": -0.706, "structure_is_from": "the Materials Project"}, {"formula": "TaCl5", "space_group": "C2/m", "share_of_atoms": 0.13, "formation_energy_eV_per_atom": -1.654, "structure_is_from": "the Materials Project"}, {"formula": "Ta3N5", "space_group": "Cmcm", "share_of_atoms": 0.12, "formation_energy_eV_per_atom": -1.315, "structure_is_from": "the Materials Project"}], "energy_above_that_mixture_meV_per_atom": 95}, "measured": ["Measured at an unlisted temperature: a = 10.160 Å, b = 19.883 Å and c = 7.436 Å (Herle and Strähle, Solid State Sciences 5, 183, 2003; COD 1535262). The relaxed volume is 6.2% larger. In the measured cell, the relaxed fractional coordinates put the farthest atom 0.87 Å from its measured place.", "Measured: volume 12.52 Å³/atom (diffraction)."], "notes_on_the_results": {"notes": ["DFT reaches this structure both by itself and after a learned potential has taken the relaxation's first steps. No distortion of lower symmetry was looked for, except any that an order of spins or orbitals brings, so the crystal may be unstable against one.", "The crystal's relaxation moved far from the starting structure.", "Its volume ends 6% larger and its cell's a ends 6% longer than in the measured structure from which it began, which is beyond the usual error.", "Through its 4 N and 2 Cl, Ta1 shares corners with 4 Ta (Ta–N–Ta 145 to 148°). Through its 2 N and 4 Cl, Ta2 shares corners with 2 Ta (Ta–N–Ta 148°).", "The strongest bonds, judged by their lengths, form chains, separate NH₄ groups and single Cl atoms, and the shortest contact between those is H–Cl at 1.94 Å. Between atoms other than H it is N–Cl at 2.99 Å.", "No moments survive from a start with parallel spins.", "The band gap is indirect, from a point near k = (0.51, 0, 0.33) to Γ. The least direct gap lies at Γ. Here k is in the reciprocal axes of the conventional cell."]}, "run_times": {"relaxation_and_ground_state": ["The learned potential PET-MAD, first guess at the structure, which DFT may not use (60 atoms): 22 s on 4 vCPUs (Intel Xeon).", "r²SCAN+rVV10 single point, 3 runs (60 atoms): from 8 s (12 k-points) to 13 s (16 k-points, spin-polarised) on 16 vCPUs (AMD EPYC), summing to 33 s.", "r²SCAN+rVV10 relaxation, 4 runs (60 atoms): from 7 s (12 k-points, 2 steps) to 26 s (12 k-points, 8 steps) on 16 vCPUs (AMD EPYC), summing to 68 s.", "r²SCAN+rVV10 single point with band energies, 3 runs (60 atoms, 16 k-points): from 12 s (bands at 17 k-points) to 18 s (bands at 34 k-points) on 16 vCPUs (AMD EPYC), summing to 46 s.", "r²SCAN+rVV10+SOC single point with band energies (60 atoms, 12 k-points, bands at 12 k-points): 28 s on 16 vCPUs (AMD EPYC).", "Together these used 48 vCPU-minutes."]}}